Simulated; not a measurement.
{"material": "amorphous SiO₂/largely crystalline HfO₂ with an oxide layer of 75% Ac and 25% Pm", "family": "dipole layers between amorphous silica and largely crystalline hafnia", "design": {"dopant": "Ac", "codopant": "Pm", "share": 25}, "added_cations_1e14_per_cm2": {"Ac": 5.44, "Pm": 1.81}, "method": "Learned potentials made this structure. NEP89 quenched the two films, and PET-MAD relaxed them, and then, with every mass set to 25 u, melted the middle of the stack at 5000 K, held it at 3200 K for 4.5 ps, cooled it to 1400 K in 9 ps and then to 100 K, and relaxed it. r²SCAN in our DFT code at 500 eV (PAW, Γ point, dipole correction) then relaxed it for up to 12 steps, towards 0.12 eV/Å. Atoms tagged 0 stayed where the potentials put them, and those tagged 2 moved as one body. The undoped stacks' and crystalline oxides' values were calculated beforehand in our DFT code, with the same PAW files. A threshold shift is the vacuum step of a blank, which is the same stack with a layer of HfO₂, less this stack's. The learned potential is poor for open 4f shells, so it melted La in place of Pm, and only the DFT relaxation tells the two apart. There Pm is trivalent, with its 4f electrons held in the core, so their levels are left out of the gap.", "check_against_measurements": "This method missed its check: for six elements, differences between mean shifts were 0.32 V off, where 0.25 was allowed and predicting no change gives 0.44. That supports a large change's direction, and not its size. The other quantities are unchecked. No measured shift was compared for Ac. No measured shift was compared for Pm.", "limits": "There is no silicon channel, gate metal or fixed charge, and the layer was put at the interface by hand. The potentials have no explicit long-range electrostatics. PET-MAD's energies favour large dipoles more than r²SCAN's do, so it probably exaggerates differences between layers. The slab's free faces can set its gap. The melt's height is fixed by an assumed volume for each oxide, which the added thickness mostly repeats.", "note": "This is one small glass. Its step scatters from glass to glass by 0.6 to 1.2 V, depending on the layer, so only the mean of many is a prediction. A state's shares are as our DFT code divides it among the atoms, and another division would give other shares.", "caution": "Some of these results are doubtful; see the notes after them.", "zero_of_the_shifts": "The blank only adds HfO₂ to HfO₂, which should shift nothing, yet its vacuum step lies 0.26 ± 0.05 V from that of the stack with no layer, for an unknown cause. So the zero of these shifts is unsure by about that much, and those from the blank were mostly more negative than the measured ones.", "threshold_shift_of_all_cells_V": {"mean": -0.536, "standard_error": 0.059, "cells": 127, "mean_from_the_stack_with_no_layer": -0.267}, "r2SCAN": {"vacuum_step_hafnia_less_silica_eV": -1.288, "slab_gap_eV": 3.514, "highest_filled_state_shares": {"O": 0.94, "Si": 0.01, "Hf": 0.0, "Ac": 0.04, "Pm": 0.0}, "lowest_empty_state_shares": {"O": 0.54, "Si": 0.01, "Hf": 0.14, "Ac": 0.15, "Pm": 0.16}, "threshold_shift_V": -0.063, "largest_force_left_eV_per_angstrom": 0.081, "dopants": {"Ac": {"effective_coordination_number": 5.11, "oxygen_bond_angstrom": 2.495, "share_of_its_oxygens_on_Si": 0.52, "share_of_its_oxygens_on_Hf": 0.4}, "Pm": {"effective_coordination_number": 4.3, "oxygen_bond_angstrom": 2.294, "share_of_its_oxygens_on_Si": 0.44, "share_of_its_oxygens_on_Hf": 0.33}}, "Si_O_Si_bridges": 42, "oxygens_on_one_Si": 12, "O_O_bonds": 0}, "structure_from_the_learned_potentials": {"cell_angstrom": [10.5, 10.5, 30.0], "elements": "O O O O Si O O Si O Si O Si O O O O O Si Si O O Si Si Si O Si O O O Si O O O Si Si O O O Si O Si O O Si O Si O O Si O O O O O Si O O O O O O Si O Si Si O O O Si O O Si O O Hf O O O O O Hf O Hf Hf O O O Hf Hf O Hf Hf O O Hf Hf O O O O O O O O O Hf O O Hf Hf O O O O O O O Hf O O O Hf Hf Hf O Hf Hf O O O Hf O O O Hf O O O Hf O Hf O Hf O O Ac O O O Ac O O Ac O Pm O O O O Ac Ac Pm O Ac", "tags": "11101010110011101010101001111111010100000111000000000001100111001111000111221212221211212222211111112212122121221211212111211122221221122111212211111111111111111111", "positions_angstrom": [[10.133, 2.659, 11.972], [7.822, 8.257, 9.96], [0.006, 3.908, 14.216], [5.884, 2.443, 5.698], [0.665, 3.626, 12.799], [0.564, 1.267, 5.613], [5.381, 0.621, 10.121], [8.22, 1.629, 8.498], [8.399, 5.84, 9.601], [4.426, 5.454, 10.36], [4.979, 0.571, 7.463], [3.121, 4.092, 7.88], [4.55, 2.033, 12.129], [0.811, 9.275, 10.166], [1.891, 7.332, 12.552], [8.508, 2.124, 5.458], [7.615, 1.886, 12.61], [9.2, 8.319, 6.075], [1.665, 8.268, 9.225], [8.0, 7.351, 5.469], [0.796, 10.457, 12.589], [5.835, 0.018, 8.716], [7.438, 8.231, 11.584], [1.862, 1.843, 8.975], [3.276, 1.653, 5.829], [4.478, 8.03, 9.069], [8.424, 2.029, 10.04], [3.489, 4.936, 9.198], [8.587, 8.882, 12.487], [1.82, 6.149, 11.471], [5.88, 4.764, 10.575], [1.572, 6.788, 9.96], [7.012, 6.582, 7.746], [9.118, 7.183, 16.323], [3.934, 6.487, 6.367], [3.172, 8.848, 9.46], [9.583, 1.3, 7.694], [5.411, 6.386, 5.673], [4.66, 1.943, 6.647], [0.157, 7.94, 5.426], [6.974, 6.236, 6.145], [2.968, 0.136, 11.372], [0.887, 1.335, 10.15], [8.605, 2.587, 11.556], [1.915, 0.639, 7.883], [9.534, 1.0, 6.091], [1.792, 3.168, 8.012], [2.84, 7.321, 5.508], [8.152, 7.243, 8.706], [7.395, 0.229, 8.31], [2.162, 9.77, 5.622], [4.149, 7.168, 7.809], [7.429, 4.682, 5.826], [3.195, 5.057, 6.592], [1.643, 8.293, 6.005], [3.258, 2.111, 9.758], [4.839, 7.033, 10.287], [9.048, 9.944, 5.824], [7.467, 2.858, 7.74], [8.687, 8.724, 16.007], [3.357, 9.08, 14.524], [4.074, 1.257, 10.848], [4.41, 3.12, 7.737], [1.981, 0.748, 6.238], [7.441, 5.372, 10.824], [8.058, 4.146, 11.644], [5.71, 8.936, 8.718], [10.475, 7.009, 17.245], [7.337, 3.072, 6.132], [9.196, 7.953, 7.678], [1.437, 8.235, 7.602], [1.301, 0.052, 11.096], [6.936, 4.055, 15.521], [0.5, 8.962, 20.832], [2.218, 0.544, 24.146], [0.466, 6.942, 24.571], [9.494, 1.287, 19.95], [2.221, 9.79, 22.562], [9.673, 9.297, 18.597], [5.719, 9.798, 22.559], [9.217, 0.545, 24.144], [5.718, 7.27, 22.76], [9.047, 9.877, 20.41], [5.718, 0.547, 24.143], [7.218, 5.713, 20.203], [2.073, 6.468, 19.731], [5.718, 2.021, 22.753], [7.718, 2.056, 19.023], [7.469, 8.384, 23.042], [7.469, 4.502, 24.516], [5.718, 5.797, 24.147], [0.47, 3.13, 23.044], [3.969, 4.501, 24.519], [5.547, 8.331, 18.806], [0.457, 7.684, 19.026], [9.643, 0.059, 16.652], [7.964, 6.266, 17.004], [6.004, 3.13, 18.745], [3.442, 0.424, 16.649], [0.492, 3.672, 20.821], [0.468, 4.5, 24.516], [9.219, 7.266, 22.75], [9.149, 3.658, 18.75], [7.471, 6.944, 24.569], [7.556, 8.594, 20.963], [7.469, 3.134, 23.042], [2.218, 7.263, 22.756], [9.253, 0.505, 14.814], [3.967, 8.382, 23.046], [8.959, 4.842, 20.464], [7.469, 9.752, 24.517], [0.467, 9.749, 24.513], [7.486, 3.213, 20.917], [2.218, 2.013, 22.755], [4.25, 0.328, 20.072], [3.908, 8.413, 20.897], [3.966, 6.943, 24.574], [5.795, 4.396, 20.376], [9.219, 2.016, 22.755], [0.219, 1.775, 17.153], [3.922, 3.469, 20.882], [2.286, 4.607, 20.391], [3.968, 3.133, 23.044], [3.845, 7.325, 18.97], [7.135, 0.348, 19.869], [2.422, 9.937, 20.469], [2.218, 5.793, 24.148], [5.718, 4.548, 22.561], [3.968, 1.693, 24.57], [3.97, 9.751, 24.52], [0.422, 2.406, 19.009], [7.467, 1.694, 24.568], [9.216, 9.793, 22.559], [2.294, 8.866, 18.68], [5.774, 9.455, 20.383], [9.219, 4.543, 22.558], [0.468, 1.691, 24.574], [3.704, 7.346, 16.973], [2.772, 9.125, 16.447], [2.099, 2.955, 12.979], [9.218, 5.796, 24.142], [5.293, 1.623, 14.604], [0.469, 8.379, 23.042], [2.22, 4.542, 22.563], [7.23, 6.598, 11.862], [5.849, 3.623, 13.467], [5.095, 5.926, 14.397], [8.033, 1.225, 17.273], [0.782, 4.995, 11.836], [3.874, 1.928, 18.381], [6.089, 8.928, 12.187], [4.513, 5.455, 19.159], [7.116, 0.096, 14.057], [0.903, 9.518, 15.981], [5.823, 5.807, 16.567], [9.52, 6.48, 14.923], [1.776, 1.075, 19.628], [2.064, 3.619, 18.674], [9.947, 6.437, 20.088], [0.022, 8.491, 13.78], [9.208, 4.022, 16.025], [4.305, 7.554, 13.084], [3.404, 5.494, 11.638], [2.989, 1.095, 14.014]]}, "structure_after_r2SCAN": {"cell_angstrom": [10.5, 10.5, 30.0], "elements": "O O O O Si O O Si O Si O Si O O O O O Si Si O O Si Si Si O Si O O O Si O O O Si Si O O O Si O Si O O Si O Si O O Si O O O O O Si O O O O O O Si O Si Si O O O Si O O Si O O Hf O O O O O Hf O Hf Hf O O O Hf Hf O Hf Hf O O Hf Hf O O O O O O O O O Hf O O Hf Hf O O O O O O O Hf O O O Hf Hf Hf O Hf Hf O O O Hf O O O Hf O O O Hf O Hf O Hf O O Ac O O O Ac O O Ac O Pm O O O O Ac Ac Pm O Ac", "tags": "11101010110011101010101001111111010100000111000000000001100111001111000111221212221211212222211111112212122121221211212111211122221221122111212211111111111111111111", "positions_angstrom": [[10.174, 2.619, 11.966], [7.794, 8.224, 9.975], [-0.48, 4.234, 13.981], [5.884, 2.443, 5.698], [0.517, 3.71, 12.858], [0.564, 1.267, 5.613], [5.403, 0.661, 10.119], [8.22, 1.629, 8.498], [8.453, 5.831, 9.558], [4.459, 5.448, 10.343], [4.979, 0.571, 7.463], [3.121, 4.092, 7.88], [4.448, 2.202, 12.067], [0.835, 9.275, 10.161], [1.912, 7.293, 12.528], [8.508, 2.124, 5.458], [7.662, 1.814, 12.597], [9.2, 8.319, 6.075], [1.682, 8.262, 9.225], [8.0, 7.351, 5.469], [0.875, 10.492, 12.581], [5.835, 0.018, 8.716], [7.426, 8.156, 11.615], [1.862, 1.843, 8.975], [3.276, 1.653, 5.829], [4.485, 8.028, 9.072], [8.469, 1.982, 10.032], [3.497, 4.934, 9.193], [8.58, 8.826, 12.496], [1.857, 6.112, 11.445], [5.921, 4.763, 10.467], [1.608, 6.777, 9.939], [7.012, 6.582, 7.746], [8.864, 7.419, 16.498], [3.934, 6.487, 6.367], [3.184, 8.864, 9.432], [9.583, 1.3, 7.694], [5.411, 6.386, 5.673], [4.66, 1.943, 6.647], [0.157, 7.94, 5.426], [6.974, 6.236, 6.145], [3.013, 0.158, 11.324], [0.9, 1.33, 10.144], [8.641, 2.532, 11.553], [1.915, 0.639, 7.883], [9.534, 1.0, 6.091], [1.792, 3.168, 8.012], [2.84, 7.321, 5.508], [8.152, 7.243, 8.706], [7.395, 0.229, 8.31], [2.162, 9.77, 5.622], [4.149, 7.168, 7.809], [7.429, 4.682, 5.826], [3.195, 5.057, 6.592], [1.643, 8.293, 6.005], [3.269, 2.119, 9.71], [4.842, 7.037, 10.289], [9.048, 9.944, 5.824], [7.467, 2.858, 7.74], [8.446, 8.965, 16.31], [3.275, 9.048, 14.491], [4.089, 1.31, 10.824], [4.41, 3.12, 7.737], [1.981, 0.748, 6.238], [7.486, 5.33, 10.765], [8.07, 4.081, 11.561], [5.712, 8.94, 8.718], [10.116, 7.024, 17.52], [7.337, 3.072, 6.132], [9.196, 7.953, 7.678], [1.437, 8.235, 7.602], [1.342, 0.051, 11.08], [6.83, 4.099, 15.622], [0.579, 9.09, 20.854], [2.292, 0.737, 24.138], [0.54, 7.135, 24.562], [9.56, 1.465, 19.959], [2.296, 9.983, 22.553], [9.804, 9.457, 18.657], [5.793, 9.991, 22.55], [9.292, 0.738, 24.136], [5.793, 7.464, 22.751], [9.118, 10.066, 20.406], [5.792, 0.74, 24.134], [7.359, 5.882, 20.257], [2.237, 6.578, 19.649], [5.792, 2.214, 22.744], [7.807, 2.225, 18.976], [7.544, 8.577, 23.034], [7.543, 4.695, 24.507], [5.792, 5.99, 24.138], [0.544, 3.323, 23.036], [4.044, 4.694, 24.51], [5.592, 8.627, 18.751], [0.53, 7.794, 19.072], [9.721, 0.142, 16.677], [7.644, 6.463, 16.976], [6.064, 3.244, 18.759], [3.436, 0.5, 16.58], [0.559, 3.756, 20.853], [0.543, 4.693, 24.507], [9.293, 7.459, 22.741], [9.258, 3.821, 18.731], [7.546, 7.137, 24.56], [7.62, 8.784, 20.964], [7.544, 3.327, 23.033], [2.293, 7.456, 22.747], [9.436, 0.353, 14.785], [4.042, 8.575, 23.037], [9.072, 4.982, 20.461], [7.543, 9.945, 24.508], [0.541, 9.943, 24.504], [7.57, 3.381, 20.908], [2.293, 2.206, 22.746], [4.309, 0.508, 20.068], [4.008, 8.566, 20.897], [4.041, 7.136, 24.566], [5.898, 4.575, 20.324], [9.294, 2.209, 22.746], [0.386, 1.808, 17.163], [3.992, 3.74, 20.862], [2.284, 4.752, 20.391], [4.042, 3.326, 23.035], [3.989, 7.483, 18.937], [7.233, 0.516, 19.825], [2.501, 10.074, 20.44], [2.292, 5.986, 24.139], [5.792, 4.742, 22.552], [4.042, 1.886, 24.562], [4.044, 9.944, 24.511], [0.493, 2.522, 18.963], [7.542, 1.888, 24.559], [9.29, 9.987, 22.55], [2.365, 8.978, 18.684], [5.849, 9.665, 20.354], [9.294, 4.736, 22.549], [0.543, 1.884, 24.565], [3.778, 7.44, 16.96], [2.805, 9.18, 16.432], [1.873, 3.102, 13.441], [9.292, 5.989, 24.133], [5.38, 1.578, 14.515], [0.544, 8.572, 23.033], [2.295, 4.735, 22.554], [7.279, 6.516, 11.847], [5.969, 3.63, 13.443], [5.023, 5.976, 14.344], [8.179, 1.433, 17.241], [0.842, 4.924, 11.736], [3.911, 2.064, 18.304], [6.047, 8.79, 12.225], [4.791, 5.664, 18.99], [7.182, -0.001, 14.107], [0.884, 9.381, 16.149], [5.64, 5.786, 16.497], [9.402, 6.794, 15.101], [1.85, 1.22, 19.645], [2.115, 3.777, 18.663], [10.252, 6.494, 20.294], [0.09, 8.556, 13.821], [9.132, 4.367, 16.056], [4.232, 7.541, 13.066], [3.451, 5.488, 11.63], [3.031, 1.137, 13.963]]}, "notes_on_the_results": {"known_limit": "Where our DFT code holds a lanthanide's 4f shell in the core, it uses pslibrary's PAW files with an added f projector. That projector was set by agreement with VASP, so a repeat in VASP isn't wholly independent. "}, "run_times": ["melt and quench of 2 cells with the learned potential PET-MAD, 64 runs (164 atoms): 2,032 to 6,404 s each on 4 vCPUs (AMD EPYC, Intel Xeon).", "r²SCAN relaxation in our DFT code, 127 runs (164 atoms): 385 to 2,608 s each on 16 vCPUs (AMD EPYC, Intel Xeon).", "HSE06 single point in our DFT code, 4 runs (164 atoms): 927 to 1,540 s each on 16 vCPUs (AMD EPYC)."]}